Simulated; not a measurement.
{"formula": "C18H15FN2O2", "space_group": "P-1", "property": "relaxed structure and formation energy", "method": {"name": "r²SCAN+rVV10", "program": "dft", "known_error": "On molecular and organic crystals with hydrogen in our tests, none with a Hubbard U, it put 14 formation energies 0.1 eV per atom below their measured enthalpies, and made volumes 5% too small, on average. Its competing phases and elements may have used any of our builds. Put on one zero, their energies agreed within 0.13 meV per atom in nine of ten, but about one magnetic run in fifty ended in another state."}, "notes": ["The hull is built from a list of measured and predicted phases of these elements, in the same method. Most of those were relaxed by a learned potential and then loosely by DFT, which in a few left the potential's cell as it was.", "The formation energy leaves out zero-point energy, which matters with so much hydrogen.", "The cohesive energy is relative to free atoms, and not to free molecules.", "An organic compound can lie far above the hull and still keep, since its bonds change only over high barriers.", "The groups are judged by their atoms' distances, and leave out bonds to metals.", "A label such as C1 counts that element's sites, in the structure's order.", "The formation energy is relative to graphite, H₂ molecules, O₂ molecules, N₂ molecules and F₂ molecules.", "Our list of phases has no other structure of this formula, so none was compared.", "In a crystal of molecules, the gap in r²SCAN+rVV10 was typically 35 to 45% narrower than by G₀W₀ in our tests."], "values": {"formation_energy_eV_per_atom": -0.15, "energy_above_hull_meV_per_atom": 245, "cohesive_energy_eV_per_atom": 5.15, "band_gap_eV": 3.07, "gap_is_direct": false, "least_direct_gap_eV": 3.16, "density_g_per_cm3": 1.44, "volume_Å3_per_atom": 9.39, "magnetic_order": "none", "covalent_groups_of_non_metals_per_formula_unit": {"C18H15FN2O2": 1}, "dimensions_of_bonding": 0, "is_polar": false, "nearest_neighbours_Å": {"C–H": 1.08, "C–O": 1.22, "N–N": 1.33, "C–N": 1.35, "C–F": 1.36, "C–C": 1.38}, "neighbours": {"C1 and C14": "3 C at 1.39 to 1.51 Å", "C2, C3, C8, C9, C10, C12, C15, C16, C17 and C18": "1 H at 1.08 to 1.09 Å and 2 C at 1.38 to 1.40 Å (C–C–C 105 to 121°)", "C4": "3 H at 1.09 Å and 1 O at 1.44 Å", "C5": "2 O at 1.22 and 1.34 Å and 1 C at 1.46 Å", "C6 and C11": "1 N at 1.35 to 1.36 Å and 2 C at 1.38 to 1.46 Å", "C7": "2 H at 1.09 Å (109° apart), 1 N at 1.45 Å and 1 C at 1.51 Å (N–C–C 112°)", "C13": "1 F at 1.36 Å and 2 C at 1.38 Å", "H1, H2, H3, H4, H5, H6, H7, H8, H9, H10, H11, H12, H13, H14 and H15": "1 C at 1.08 to 1.09 Å", "O1": "2 C at 1.34 and 1.44 Å (116° apart)", "O2": "1 C at 1.22 Å", "N1": "1 N at 1.33 Å and 2 C at 1.36 and 1.45 Å", "N2": "1 N at 1.33 Å and 1 C at 1.35 Å (N–N–C 106°)", "F": "1 C at 1.36 Å"}, "lowest_mixture_of_other_formulas": [{"formula": "C", "share_of_atoms": 0.447}, {"formula": "NH3·H2O", "space_group": "Pbca", "share_of_atoms": 0.184, "formation_energy_eV_per_atom": -0.675}, {"formula": "NH4F", "space_group": "P-43m", "share_of_atoms": 0.158, "formation_energy_eV_per_atom": -0.962, "structure_is_from": "our own calculations"}, {"formula": "CH4", "space_group": "I-43m", "share_of_atoms": 0.132, "formation_energy_eV_per_atom": -0.258, "structure_is_from": "the Materials Project"}, {"formula": "H2O", "space_group": "R-3", "share_of_atoms": 0.079, "formation_energy_eV_per_atom": -1.067, "structure_is_from": "the Materials Project"}], "energy_above_that_mixture_meV_per_atom": 245}, "structure": {"cell": {"a": 7.548, "b": 9.326, "c": 10.817, "alpha": 106.42, "beta": 91.85, "gamma": 101.17}, "sites": [["C", "2i", 0.0256, 0.2444, 0.2301], ["C", "2i", 0.0546, 0.7378, 0.6539], ["C", "2i", 0.0772, 0.8432, 0.8856], ["C", "2i", 0.0818, 0.8828, 0.3385], ["C", "2i", 0.1594, 0.644, 0.2541], ["C", "2i", 0.2078, 0.5404, 0.1377], ["C", "2i", 0.2216, 0.3191, 0.229], ["C", "2i", 0.2355, 0.8053, 0.6525], ["C", "2i", 0.2335, 0.5601, 0.0171], ["C", "2i", 0.2588, 0.9102, 0.8864], ["C", "2i", 0.2829, 0.4262, 0.9443], ["C", "2i", 0.295, 0.4744, 0.7304], ["C", "2i", 0.3339, 0.8878, 0.7691], ["C", "2i", 0.3229, 0.3839, 0.8094], ["C", "2i", 0.3277, 0.4315, 0.6009], ["C", "2i", 0.387, 0.2506, 0.7564], ["C", "2i", 0.3878, 0.2969, 0.5481], ["C", "2i", 0.4181, 0.2073, 0.6268], ["H", "2i", 0.0256, 0.1716, 0.6145], ["H", "2i", 0.0218, 0.3311, 0.437], ["H", "2i", 0.0157, 0.857, 0.9765], ["H", "2i", 0.0354, 0.9648, 0.2981], ["H", "2i", 0.2003, 0.9391, 0.4079], ["H", "2i", 0.22, 0.6595, 0.9888], ["H", "2i", 0.2735, 0.3994, 0.3232], ["H", "2i", 0.2975, 0.7895, 0.5621], ["H", "2i", 0.2446, 0.5777, 0.7697], ["H", "2i", 0.3058, 0.2342, 0.2027], ["H", "2i", 0.3395, 0.9786, 0.9756], ["H", "2i", 0.3041, 0.5031, 0.5411], ["H", "2i", 0.4126, 0.183, 0.8186], ["H", "2i", 0.4111, 0.2624, 0.4465], ["H", "2i", 0.4676, 0.1032, 0.5875], ["O", "2i", 0.1302, 0.7715, 0.2303], ["O", "2i", 0.1473, 0.6202, 0.3586], ["N", "2i", 0.2441, 0.4012, 0.1327], ["N", "2i", 0.2882, 0.3303, 0.0163], ["F", "2i", 0.5124, 0.9495, 0.7688]], "relaxed_in": "r²SCAN+rVV10", "before_relaxation": {"source": "a measured one from the Crystallography Open Database", "space_group": "P-1", "cell": {"a": 7.827, "b": 9.666, "c": 10.983, "alpha": 107.86, "beta": 92.56, "gamma": 99.42}, "sites": [["C", "2i", 0.0282, 0.2526, 0.2232], ["C", "2i", 0.0484, 0.7295, 0.6635], ["C", "2i", 0.0705, 0.8311, 0.8916], ["C", "2i", 0.0928, 0.8805, 0.329], ["C", "2i", 0.1616, 0.6415, 0.2492], ["C", "2i", 0.2104, 0.5364, 0.1341], ["C", "2i", 0.2165, 0.3232, 0.2249], ["C", "2i", 0.2202, 0.7922, 0.6637], ["C", "2i", 0.2392, 0.5507, 0.0163], ["C", "2i", 0.2427, 0.894, 0.8933], ["C", "2i", 0.2851, 0.4187, 0.9439], ["C", "2i", 0.3084, 0.4624, 0.7337], ["C", "2i", 0.3128, 0.8717, 0.7791], ["C", "2i", 0.3259, 0.3736, 0.8096], ["C", "2i", 0.3418, 0.4191, 0.6069], ["C", "2i", 0.3806, 0.2411, 0.7557], ["C", "2i", 0.3925, 0.2857, 0.5532], ["C", "2i", 0.4134, 0.1975, 0.628], ["H", "2i", 0.0016, 0.1609, 0.6324], ["H", "2i", 0.0168, 0.3256, 0.4142], ["H", "2i", 0.02, 0.8451, 0.9685], ["H", "2i", 0.0577, 0.9543, 0.2967], ["H", "2i", 0.1913, 0.9249, 0.3922], ["H", "2i", 0.2299, 0.6321, 0.9898], ["H", "2i", 0.2566, 0.3928, 0.3099], ["H", "2i", 0.2714, 0.7805, 0.5872], ["H", "2i", 0.2735, 0.5526, 0.7689], ["H", "2i", 0.2873, 0.2471, 0.2082], ["H", "2i", 0.3089, 0.9501, 0.9703], ["H", "2i", 0.33, 0.4803, 0.5574], ["H", "2i", 0.3954, 0.1808, 0.8056], ["H", "2i", 0.4126, 0.2554, 0.467], ["H", "2i", 0.4497, 0.108, 0.5925], ["O", "2i", 0.1397, 0.7647, 0.2242], ["O", "2i", 0.1454, 0.6223, 0.3515], ["N", "2i", 0.2408, 0.4005, 0.13], ["N", "2i", 0.2855, 0.3266, 0.0139], ["F", "2i", 0.4845, 0.9303, 0.7805]]}}, "measured": ["Measured at an unlisted temperature: a = 7.827 Å, b = 9.666 Å, c = 10.983 Å, α = 107.86°, β = 92.56° and γ = 99.42° (Xu et al., Zeitschrift für Kristallographie - New Crystal Structures, 2017; COD 8106525). The relaxed volume is 8.1% smaller. In the measured cell, the relaxed fractional coordinates put the farthest atom 0.40 Å from its measured place."], "notes_on_the_results": {"notes": ["DFT reaches this structure both by itself and after a learned potential has taken the relaxation's first steps. No distortion of lower symmetry was looked for, except any that an order of spins or orbitals brings, so the crystal may be unstable against one.", "Its volume ends 8% smaller than in the measured structure from which it began. The calculation leaves out thermal and zero-point expansion.", "The strongest bonds, judged by their lengths, form separate C₁₈H₁₅O₂N₂F groups, and the shortest contact between those is H–H at 2.27 Å. Between atoms other than H it is C–O at 3.14 Å.", "The NH₄F in the mixture lies 11 meV per atom below a measured form, which is in space group P6_3mc (COD 2107259).", "No moments survive from a start with parallel spins.", "The band gap is indirect, from the zone-boundary point k = (0.5, 0, 0) to the zone-boundary point k = (0, 0.5, −0.5). The least direct gap lies at a point near k = (0.21, 0.29, −0.12). Here k is in the reciprocal axes of the conventional cell."]}, "run_times": {"relaxation_and_ground_state": ["The learned potential PET-MAD, first guess at the structure, which DFT may not use (76 atoms): 46 s on 4 vCPUs (AMD EPYC).", "r²SCAN+rVV10 single point, 2 runs (76 atoms, 12 k-points, spin-polarised): 22 to 25 s each on 16 vCPUs (Intel Xeon).", "r²SCAN+rVV10 relaxation, 4 runs (76 atoms): from 8 s (18 k-points, 2 steps) to 1.7 min (60 k-points, 2 steps) on 16 vCPUs, summing to 4.1 min.", "r²SCAN+rVV10 single point with band energies, 2 runs (76 atoms, 18 k-points): 27 s (bands at 81 k-points) and 49 s (bands at 59 k-points) on 16 vCPUs.", "Together these used 1.7 vCPU-hours."]}}